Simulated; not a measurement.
{"formula": "Sc3Co8Ga", "space_group": "R3m", "property": "relaxed structure and formation energy", "method": {"name": "r²SCAN", "program": "dft", "known_error": "On magnetic metals in our tests, it missed measured formation enthalpies by 0.08 eV per atom and volumes by 2% on average. Its competing phases and elements may have used any of our builds. Put on one zero, their energies agreed within 0.13 meV per atom in nine of ten, but about one magnetic run in fifty ended in another state."}, "notes": ["A learned potential took the relaxation's first steps, and DFT finished it. No distortion of lower symmetry was looked for, except any that an order of spins or orbitals brings, so the crystal may be unstable against one.", "The hull is built from a list of measured and predicted phases of these elements, in the same method. Most of those were relaxed by a learned potential and then loosely by DFT, which in a few left the potential's cell as it was.", "In our tests the cohesive energies of 22 transition metals missed by 0.4 eV per atom on average, and a compound carries its elements' errors in proportion.", "The states at the Fermi level are averaged over about 0.1 eV.", "A label such as Sc1 counts that element's sites, in the structure's order.", "The formation energy is relative to hcp Sc (ferromagnetic in r²SCAN, unlike the real metal; the moments lower that metal by about 40 meV per Sc atom), ferromagnetic fcc Co (lower in r²SCAN than its usual form) and α-Ga.", "Our list of phases has no other structure of this formula, so none was compared.", "r²SCAN puts the magnetic metals Cr, Fe and Co too low in energy beside many of their compounds, so one that has been made can seem unstable, most of all where that element is among its competing phases. In our tests, the formation energies of CoSb, Co₂P, Zr₂Co, HfCo₂, FeGe, FeSi and Cr₃Si lay about 0.1 to 0.2 eV per atom above measured ones, but those of Pt's alloys with Cr or Fe (CrPt₃, FePt, FePt₃ and Fe₃Pt) lay about as far below.", "r²SCAN can give a metal moments that are too large, or that the real one lacks, and can choose the wrong order."], "caution": "Some of these results are doubtful; see the notes after them.", "structure": {"cell": {"a": 4.853, "c": 23.635}, "sites": [["Sc", "3a", 0, 0, 0], ["Sc", "3a", 0, 0, 0.1281], ["Sc", "3a", 0, 0, 0.5081], ["Co", "3a", 0, 0, 0.3145], ["Co", "3a", 0, 0, 0.8155], ["Co", "9b", 0.1642, 0.8358, 0.8998], ["Co", "9b", 0.1671, 0.8329, 0.3976], ["Ga", "3a", 0, 0, 0.6307]], "relaxed_in": "r²SCAN", "before_relaxation": {"source": "a calculated one from the Alexandria database", "space_group": "R3m", "cell": {"a": 4.828, "c": 23.715}, "sites": [["Sc", "3a", 0, 0, 0], ["Sc", "3a", 0, 0, 0.1276], ["Sc", "3a", 0, 0, 0.5074], ["Co", "3a", 0, 0, 0.3151], ["Co", "3a", 0, 0, 0.8152], ["Co", "9b", 0.1664, 0.8336, 0.8996], ["Co", "9b", 0.1675, 0.8325, 0.398], ["Ga", "3a", 0, 0, 0.6298]]}}, "values": {"formation_energy_eV_per_atom": -0.247, "energy_above_hull_meV_per_atom": 29, "cohesive_energy_eV_per_atom": 4.64, "band_gap_eV": 0.0, "states_at_fermi_level_per_eV_per_atom": 1.0, "unenhanced_sommerfeld_coefficient_mJ_per_K2_per_mol_of_atoms": 2.35, "density_g_per_cm3": 6.99, "volume_Å3_per_atom": 13.39, "magnetic_order": "ferromagnetic", "kind_of_order_is_decided_in_this_method": true, "net_moment_μB_per_formula_unit": 10.91, "dimensions_of_bonding": 3, "is_polar": true, "nearest_neighbours_Å": {"Co–Co": 2.39, "Sc–Co": 2.74, "Co–Ga": 2.75}, "neighbours": {"Sc1": "12 Co (3 at 2.74, 3 at 2.84 and 6 at 2.86 Å), 3 Ga at 2.93 Å and 1 Sc at 3.03 Å", "Sc2": "12 Co (3 at 2.84 and 9 at 2.86 Å) and 4 Sc (3 at 3.01 and 1 at 3.03 Å)", "Sc3": "12 Co (6 at 2.79, 3 at 2.87 and 3 at 2.97 Å), 1 Ga at 2.90 Å and 3 Sc at 3.01 Å", "Co1": "6 Co (3 at 2.39 and 3 at 2.42 Å), 3 Ga at 2.83 Å and 3 Sc at 2.84 Å [icosahedron]", "Co2": "6 Co (3 at 2.42 and 3 at 2.44 Å) and 6 Sc (3 at 2.84 and 3 at 2.87 Å) [icosahedron]", "Co3": "6 Co (3 at 2.39, 1 at 2.42 and 2 at 2.46 Å), 4 Sc (1 at 2.74, 2 at 2.79 and 1 at 2.86 Å) and 2 Ga at 2.86 Å [icosahedron]", "Co4": "6 Co (3 at 2.42, 2 at 2.43 and 1 at 2.44 Å), 1 Ga at 2.75 Å and 5 Sc (4 at 2.86 and 1 at 2.97 Å) [icosahedron]", "Ga": "12 Co (3 at 2.75, 3 at 2.83 and 6 at 2.86 Å) and 4 Sc (1 at 2.90 and 3 at 2.93 Å)"}, "lowest_mixture_of_other_formulas": [{"formula": "Sc2Co3Ga", "space_group": "P6_3/mmc", "share_of_atoms": 0.5, "formation_energy_eV_per_atom": -0.416, "structure_is_from": "OQMD"}, {"formula": "ScCo2", "space_group": "Fd-3m", "share_of_atoms": 0.25, "formation_energy_eV_per_atom": -0.275, "structure_is_from": "the Materials Project"}, {"formula": "Co", "share_of_atoms": 0.25}], "energy_above_that_mixture_meV_per_atom": 29}, "notes_on_the_results": {"notes": ["In a separate calculation of its elastic constants at 0 K, a strain lowered the structure's energy, so it came out mechanically unstable. These values are for it undistorted.", "The relaxed crystal is itself among the listed phases, one from Alexandria."]}, "run_times": {"relaxation_and_ground_state": ["The learned potential PET-OMat, first guess at the structure, which DFT may not use (12 atoms): 9 s on 4 vCPUs (AMD EPYC).", "r²SCAN single point, 2 runs (12 atoms, spin-polarised): 41 s (64 k-points) and 73 s (242 k-points, light settings) on 4 vCPUs (AMD EPYC).", "r²SCAN relaxation, 7 runs (spin-polarised): from 23 s (12 atoms, 256 k-points, 7 steps) to 2.2 min (24 atoms, 120 k-points, 8 steps) on 16 vCPUs (AMD EPYC), summing to 5.6 min.", "r²SCAN single point, 11 runs (12 atoms): from 14 s (242 k-points, light settings) to 38 s (242 k-points, spin-polarised, light settings) on 4 vCPUs (AMD EPYC), summing to 4.9 min.", "r²SCAN single point, 17 runs (spin-polarised): from 14 s (24 atoms, 121 k-points, light settings) to 73 s (24 atoms, 294 k-points) on 16 vCPUs (AMD EPYC), summing to 8.1 min.", "r²SCAN single point with band energies (12 atoms, 784 k-points, bands at 154 k-points, spin-polarised): 46 s on 16 vCPUs (AMD EPYC).", "Together these used 4.3 vCPU-hours."]}}